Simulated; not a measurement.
{"property": "migration barrier of a dopant or an impurity", "host": "BAs", "host_structure": "zinc-blende", "guest": "Br", "defect": "interstitial Br", "charge": -1, "unpaired_electrons": 0, "choice_of_charge": "A rough first look in r²SCAN tried the charges +1 and −1. This one was taken as the lowest of those over part of the gap. It needn't be the stable one at a given Fermi level.", "definition": "The highest point of the lowest path that was found on which the guest can travel without end in at least one direction, counted from the defect's lowest form (a form is a relaxed local minimum), at a fixed charge and spin. As for diffusion in equilibrium, the path needn't pass through that form, though a guest that starts there has to get out of it first. The guest may take a host atom's site while that atom stays beside it (within 3.3 Å for the lowest form, unless the path has a lower one, and about 4.7 Å on the way, or 0.3 Å more in the larger cell). It leaves out the energy to form the defect, and any trapping at others.", "method": "Plane-wave PAW DFT in our DFT code, on the host's r²SCAN lattice, with the supercell fixed and all atoms free. Forms were relaxed from many starts and joined by climbing-image elastic bands, in r²SCAN at 420 eV, in 64 sites with 2×2×2 k-points. The search then went on from its low forms and hops in 216 sites with one mean-value k-point. In all it took 61 relaxations and 36 bands in r²SCAN. r²SCAN's barrier is from single points on the deciding structures, at 520 eV with 2×2×2 k-points. HSE06's adds to each of those the change from r²SCAN to HSE06 in the 64-site cell, where both relaxed the forms and the bands. HSE06 had no search of its own. The barrier has no spin polarisation. Single points at 420 eV, with the searches' k-points, then tested the lowest form and the highest saddle against r²SCAN's triplet and, if that lay under 2.5 eV above, against a start with opposite spins. Warnings about magnetism can come from those. A charged cell has a uniform background, and no correction, which would nearly cancel in a barrier. There is no zero-point, thermal, spin–orbit or added dispersion term.", "known_errors": "Against measured barriers of interstitials, r²SCAN missed 13 in covalent semiconductors, mostly silicon, by 0.11 eV on average (at worst 0.75 too low); 5 of H, Li and He in TiO₂, SnO₂ and In₂O₃ by 0.42 eV on average (at worst 1.15 too low); and 10 loosely measured ones, most in nitrides, by 0.43 eV on average (at worst 1.15 too low). HSE06 did about as well. None was of a halogen or in HfO₂, ZrO₂ or Al₂O₃, and a measured barrier can include trapping or be along a harder direction. The search can miss a lower form or path. A second one, with other random starts and twice the effort, moved 3 of 97 barriers by over 0.1 eV. VASP, on the same structures, came within 0.02 eV of 18 r²SCAN barriers of closed-shell defects in hosts with a gap, on average, and 0.11 at worst.", "migration_barrier_eV": {"r2SCAN": 1.01, "HSE06": 1.11}, "r2SCAN_barrier_is_for_travel": "in all three dimensions", "directions": {"about": "These are r²SCAN's as relaxed, and those by extent count from form A. Directions and planes are in the conventional cell, and stand for their equivalents, which together may span more dimensions than one path does. All but the lowest had a lighter search, and so are upper bounds.", "r2SCAN_barriers_by_extent_of_travel_eV": {"in all three dimensions": 0.89}}, "path": {"about": "Structures and energies here are r²SCAN's as relaxed, before the final single points, and energies count from form A. A letter stands for all of a form's copies by symmetry, and a hop may be taken either way. Up to five of the lowest forms are listed, with those on the path. Other atoms than those named may lie well off their sites. A hop's end can differ from its form's energy, since with few k-points the copies do, and since nearly alike structures count as one form.", "forms": {"A": {"r2SCAN_energy_eV": 0.0, "is": "Br between the sites, with a displaced As atom 2.4 Å from it. Nearest to the guest are 1 B at 1.89 Å."}, "B": {"r2SCAN_energy_eV": 0.42, "is": "Br between the sites. Nearest to the guest are 1 B at 1.80 Å."}, "C": {"r2SCAN_energy_eV": 1.34, "is": "Br between the sites. Nearest to the guest are 2 B at 2.06 Å, 3 As at 2.46 to 2.49 Å and 1 B at 2.54 Å."}}, "hops": [{"hop": 1, "between": ["B", "A"], "largest_moves": "Br by 0.9 Å and B by 0.7 Å", "r2SCAN_energies_along_it_eV": [0.56, 0.86, 0.42, 0.07, 0.0]}, {"hop": 2, "between": ["A", "A"], "largest_moves": "As by 2.0 Å and Br by 1.1 Å", "r2SCAN_energies_along_it_eV": [-0.03, 0.32, 0.89, 0.35, 0.26, -0.03], "is_the_highest": true}], "a_sequence_of_hops_that_repeats": [1, 1, 2], "at_the_highest_saddle": "Nearest to the guest are 2 B at 2.14 to 2.15 Å and 1 As at 2.17 Å."}, "r2SCAN_as_relaxed_by_sites_in_the_supercell_eV": {"64": 0.99, "216": 0.89, "64, for the larger cell's form and saddle": 0.99}, "structures": {"about": "The cells are the host's r²SCAN ones. The atoms are those within 4.5 Å of the guest, in Å from it, as r²SCAN relaxed them. The saddle needn't lie beside the lowest form.", "space_group": "F-43m (216)", "conventional_cell_ang": [[4.784, 0.0, 0.0], [0.0, 4.784, 0.0], [0.0, 0.0, 4.784]], "supercell_ang": [[0.0, -14.351, 0.0], [-14.351, 0.0, 0.0], [0.0, 0.0, -14.351]], "lowest_form": ["Br 0.00 0.00 0.00", "B 1.26 -0.63 1.26", "As -1.09 1.81 -1.09", "B -1.78 -0.11 -1.78", "As -0.28 -1.56 2.22", "As 2.22 -1.56 -0.28", "B 0.77 2.39 -1.72", "B -1.72 2.39 0.77", "B -1.54 -2.55 0.83", "B 0.84 -2.55 -1.54", "As -2.78 -1.34 -0.41", "As -0.41 -1.34 -2.78", "As 2.12 0.98 2.12", "As -2.74 1.03 1.96", "As 1.96 1.03 -2.74", "B -1.53 -0.19 3.20", "B 3.20 -0.19 -1.53", "As -0.37 -3.76 -0.37", "B 0.81 2.19 3.19", "B 3.19 2.19 0.81", "As 1.97 3.41 -0.40", "As -0.40 3.41 1.97", "B -3.97 -0.16 0.79", "B 0.79 -0.16 -3.97", "As -2.94 1.07 -2.94", "B 0.87 -2.72 3.36", "B 3.36 -2.72 0.87"], "highest_saddle": ["Br 0.00 0.00 0.00", "B 1.48 1.52 -0.29", "B -1.52 -1.48 -0.29", "As -0.03 0.03 2.17", "As 2.51 0.09 -1.29", "As -0.09 -2.51 -1.29", "As 0.05 2.54 -1.28", "As -2.54 -0.05 -1.28", "B 1.17 -1.17 -2.37", "B -1.22 1.22 -2.37", "B 1.31 -1.31 2.70", "B -1.36 1.36 2.70", "As 2.33 -2.33 1.23", "As -0.02 0.02 -3.56", "As -2.38 2.38 1.23", "As -2.42 -2.38 1.24", "As 2.38 2.42 1.24", "B 1.13 -3.56 0.03", "B 3.56 -1.13 0.03", "B -3.60 1.17 0.03", "B -1.17 3.60 0.03", "As -0.01 -2.46 3.74", "As 2.46 0.01 3.74", "B -1.20 -3.56 2.44", "B 3.56 1.20 2.44", "As -2.50 0.04 3.74", "As -0.04 2.50 3.74"]}, "warnings_in_any_run_including_those_set_aside": {"cutoff_below_recommended": "The cutoff of 420 eV is below the recommended 500 eV.", "neb_end_point": "The first end point has a residual force of 0.183 eV/Å, so the barrier from this end point is underestimated.", "lost_moment": "An atom or the cell lost its initial magnetic moment.", "gap_may_close": "The band gap may be spurious or overestimated because this calculation uses exact exchange with too few k-points."}, "run_times": ["a first look at one charge, with several r²SCAN relaxations side by side, in our DFT code (65 atoms): 329 s on 16 vCPUs (AMD EPYC).", "a stretch of the search, which is many r²SCAN relaxations and elastic bands, in our DFT code, 2 runs (65 to 217 atoms): 2,539 to 6,207 s each on 16 vCPUs (AMD EPYC).", "r²SCAN single point, in our DFT code, 2 runs (65 atoms): 27 to 34 s each on 16 vCPUs (AMD EPYC).", "r²SCAN single point, at the higher cutoff and on the finer mesh, in our DFT code, 3 runs (217 atoms): 186 to 218 s each on 16 vCPUs (AMD EPYC).", "relaxations in r²SCAN and then in HSE06, in our DFT code (65 atoms): 148 s on 16 vCPUs (AMD EPYC).", "elastic bands in r²SCAN and then in HSE06, with their ends' relaxations, in our DFT code, 2 runs (65 atoms): 839 to 990 s each on 16 vCPUs (AMD EPYC).", "HSE06 single point, in our DFT code (65 atoms): 101 s on 16 vCPUs (AMD EPYC).", "r²SCAN single points that test a closed shell against spin-polarised states, in our DFT code (217 atoms): 508 s on 16 vCPUs (AMD EPYC).", "r²SCAN and HSE06 single points that test a closed shell against spin-polarised states, in our DFT code, 2 runs (65 atoms): 649 to 812 s each on 16 vCPUs (AMD EPYC)."]}